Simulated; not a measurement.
{"formula": "YNi2Ga2", "space_group": "I4/mmm", "property": "plasma frequency and Fermi velocity", "method": {"name": "r²SCAN", "program": "The DFT code and BoltzTraP2 26.3.1", "known_error": "In our tests on 28 metals, its plasma frequencies missed the measured ones by 13% in the median and were mostly too high, most of all in the magnets Fe and FeSn, at 1.7 and 2.6 times the measured."}, "notes": ["BoltzTraP2 interpolated the bands from 2023 irreducible k-points. The sums over the Fermi surface are at 300 K, without spin–orbit coupling. The plasma frequency is Drude's, unscreened. All electrons are taken to have one mean free path λ, which isn't calculated. Correlations that make electrons heavier are left out.", "These are the figures of the magnetic order that is given, and can change much with that order."], "caution": "The crystal's structure or ground state is in some doubt; see the notes after the results.", "structure": {"cell": {"a": 4.013, "c": 10.016}, "sites": [["Y", "2a", 0, 0, 0], ["Ni", "4d", 0, 0.5, 0.25], ["Ga", "4e", 0, 0, 0.3728]], "relaxed_in": "r²SCAN", "starting_structure": "a calculated one from the Open Quantum Materials Database"}, "values": {"plasma_frequency_eV": 4.8, "rms_fermi_velocity_1e5_m_per_s": 5.12, "resistivity_times_mean_free_path_1e-16_ohm_m2": 11.9, "lowest_plasma_frequency_eV": 4.79, "highest_plasma_frequency_eV": 4.8, "resistivity_times_mean_free_path_along_best_axis_1e-16_ohm_m2": 11.4, "resistivity_times_mean_free_path_along_worst_axis_1e-16_ohm_m2": 12.9}, "ground_state": {"method": "r²SCAN", "program": "dft", "energy_above_hull_meV_per_atom": 39, "magnetic_order": "antiferromagnetic", "kind_of_order_is_decided_in_this_method": false}, "notes_on_the_results": {"notes": ["The plasma frequency is 4.80 eV in the ab plane and 4.79 along c, with a root mean square of 4.80. On their own k-mesh, these sums have 0.54 states per eV and atom at the Fermi level.", "The resistivity times λ is 11.4 × 10⁻¹⁶ Ω m² in the ab plane and 12.9 along c, with a harmonic mean of 11.9.", "The remaining notes are on the crystal's structure and ground state.", "Another structure of this formula, one from OQMD in space group P4/nmm, lies 16 meV per atom below the crystal.", "The magnetic order is undecided, since the lowest states are too close to rank with confidence. DFT often gives a metal weak moments that the real one lacks, so this one's may not be real."]}, "run_times": {"this_property": ["r²SCAN single point with band energies, 13 runs (10 atoms, 576 k-points, spin-polarised): from 21 s (bands at 135 k-points) to 68 s (bands at 320 k-points) on 16 vCPUs, summing to 8.8 min.", "BoltzTraP2, band interpolation and Boltzmann transport, 5 runs (10 atoms): from 6 s (20 bands, 56 irreducible k-points) to 51 s (22 bands, 2,023 irreducible k-points) on 4 vCPUs (AMD EPYC), summing to 90 s.", "Together these used 2.4 vCPU-hours."]}}